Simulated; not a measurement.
{"formula": "EuPO4", "space_group": "P2_1/c", "property": "relaxed structure and ground state", "method": {"name": "optB86b-vdW", "program": "VASP 6.6.1", "in_general": "The crystal is relaxed with density functional theory in VASP, a plane-wave PAW code, using optB86b-vdW, a nonlocal van der Waals functional, with spin. DFT starts from a learned potential's guess (PET-MAD or PET-OMat) where that lies near the starting structure, and from the starting structure too where the guess goes far. A few collinear magnetic orders are tried wherever a moment survives, and the relaxation keeps the starting symmetry unless such an order lowers it. All this is at 0 K, for perfectly ordered crystals, without zero-point energy, spin–orbit coupling or a Hubbard U. VASP gives the energies, forces and stresses, and our own optimiser moves the atoms and the cell, with the stress corrected for the finite cutoff.", "caveats": ["The ground state's runs didn't search the filling of the open d or f shell, so a state of lower energy, perhaps with a gap, may have been missed."]}, "caution": "Some of these results are doubtful; see the notes after them.", "structure": {"cell": {"a": 6.393, "b": 6.932, "c": 8.085, "beta": 126.36}, "sites": [["Eu", "4e", 0.1806, 0.1585, 0.2809], ["P", "4e", 0.3099, 0.6636, 0.196], ["O", "4e", 0.1177, 0.6633, 0.6161], ["O", "4e", 0.1897, 0.5052, 0.251], ["O", "4e", 0.3372, 0.6048, 0.0247], ["O", "4e", 0.4079, 0.2131, 0.1229]], "relaxed_in": "optB86b-vdW", "starting_structure": "a measured one from the Crystallography Open Database", "before_relaxation": {"space_group": "P2_1/c", "cell": {"a": 6.349, "b": 6.862, "c": 8.017, "beta": 126.26}, "sites": [["Eu", "4e", 0.1839, 0.156, 0.2815], ["P", "4e", 0.3101, 0.6615, 0.1971], ["O", "4e", 0.1184, 0.665, 0.6167], ["O", "4e", 0.1896, 0.5012, 0.2487], ["O", "4e", 0.3373, 0.6022, 0.0257], ["O", "4e", 0.4085, 0.2135, 0.1204]]}}, "values": {"volume_Å3_per_atom": 12.02, "density_g_per_cm3": 5.68, "formation_energy_eV_per_atom": -2.878, "band_gap_eV": 0.0, "magnetic_order": "ferromagnetic", "net_spin_moment_μB_per_formula_unit": 6.0, "largest_atomic_spin_moment_μB": 6.08}, "measured": ["Measured at an unlisted temperature: a = 6.349 Å, b = 6.862 Å, c = 8.017 Å and β = 126.26° (Ni et al., American Mineralogist 80, 21, 1995; COD 9001652). The relaxed volume is 2.5% larger. In the measured cell, the relaxed fractional coordinates put every atom within 0.04 Å of its measured place."], "notes_on_the_results": {"notes": ["Relaxed EuPO₄: space group P2_1/c, 24 atoms in the primitive cell, 12.02 Å³ per atom, 5.68 g/cm³", "Neighbours: Eu has 9 O at 2.41 to 2.78 Å [1 more O at 3.17 Å]. P has 4 O (1 at 1.54, 2 at 1.55 and 1 at 1.56 Å). O1 has 1 P at 1.56 Å and 3 Eu (1 at 2.51, 1 at 2.58 and 1 at 2.78 Å). O2 has 1 P at 1.55 Å and 2 Eu at 2.42 and 2.47 Å. O3 has 1 P at 1.55 Å and 2 Eu at 2.42 and 2.52 Å. O4 has 1 P at 1.54 Å and 2 Eu at 2.41 and 2.47 Å.", "Formation energy: −2.878 eV per atom, from bcc Eu (space group Im-3m, antiferromagnetic in optB86b-vdW), black P (space group Cmce; measured enthalpies start from red P or else from white P, which lies higher) and O₂ molecules.", "A moment of about 6 μB marks Eu as trivalent, or nearly so. The real trivalent ion has no moment in its ground state, since its orbital moment, which is left out here, cancels its spin. Functionals also tend to put its one empty majority-spin 4f level too low, which can make a gap far too narrow.", "Magnetism: ferromagnetic, with a net moment of 6.00 μB per formula unit (μ₀M = 0.969 T). The moments within atomic spheres, whose radii are about 0.4 of each atom's shortest bond and so grow with it, are Eu 6.08, O1 −0.04, O2 −0.05, O3 −0.05, O4 −0.06 μB.", "This is the lowest state found from nine collinear starts. On the structure relaxed from parallel spins, rougher runs with fewer k-points give the states these energies in meV per Eu, by the share of Eu–Eu pairs that are opposed: parallel, 0; all at 4.03 Å, none at 4.11 Å, all at 4.28 Å and all at 5.31 Å, +25; half at 4.03 Å, none at 4.11 Å, all at 4.28 Å and half at 5.31 Å, +27; none at 4.03 Å, all at 4.11 Å, none at 4.28 Å and all at 5.31 Å, +29. With each relaxed and with the full k-points, the best other state lies 25 meV per Eu higher. The list leaves out further states, from +32 up.", "Band gap (optB86b-vdW): none, as the valence and conduction bands overlap, by at least 0.08 eV. The density of states at the Fermi level, averaged over about 0.1 eV, is 1.30 per eV per atom. Its spin polarisation is 100%, in favour of the majority spin. It is a half-metal: the minority spin has a gap of 4.56 eV, with the Fermi level 0.47 eV above the gap's lower edge. But optB86b-vdW puts europium's filled 4f states too high, which often closes a gap, and makes what is said of the two spins unreliable. The electrons here nearly fill whole bands, so the real crystal may well be a semiconductor."], "on_the_method": {"caveats": ["A moment of about 6 μB marks Eu as trivalent, or nearly so. The real trivalent ion has no moment in its ground state, since its orbital moment, which is left out here, cancels its spin. Functionals also tend to put its one empty majority-spin 4f level too low, which can make a gap far too narrow.", "The density of states at the Fermi level, averaged over about 0.1 eV, is 1.30 per eV per atom. Its spin polarisation is 100%, in favour of the majority spin. It is a half-metal: the minority spin has a gap of 4.56 eV, with the Fermi level 0.47 eV above the gap's lower edge. But optB86b-vdW puts europium's filled 4f states too high, which often closes a gap, and makes what is said of the two spins unreliable."]}}, "run_times": {"this_calculation": ["The learned potential PET-OMat, first guess at the structure, which DFT may not use (24 atoms): 8 s on 4 vCPUs (AMD EPYC).", "VASP, optB86b-vdW single point, 13 runs (spin-polarised): from 3.8 min (24 atoms, 3×3×3 k-mesh, light settings) to 78 min (48 atoms, 80 k-points) on 32 vCPUs, summing to 3.6 h.", "The learned potential PET-OMat, finite-difference Hessian to precondition DFT's relaxation, 2 runs: 10 s (24 atoms) and 15 s (48 atoms) on 4 vCPUs (AMD EPYC).", "VASP, optB86b-vdW relaxation, 2 runs (spin-polarised): 23 min (24 atoms, 72 k-points, 4 steps) and 64 min (48 atoms, 36 k-points, 3 steps) on 32 vCPUs.", "VASP, optB86b-vdW single point with band energies (24 atoms, 160 k-points, bands at 194 k-points, spin-polarised): 45 min on 32 vCPUs (Intel Xeon).", "Together these used 186 vCPU-hours."]}}